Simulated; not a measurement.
{"series": "Ions by the loss of CO from Mo(CO)2(NO)X, in the gas", "what_changes": "the ligand X", "about": "These values are gathered from the members' own records, and the series may have further members that aren't given here. A pair of members is compared in the methods that have both. The methods disagree on it if two put it in opposite orders, each by more than any stated margin, and it's otherwise too close to tell if one is within that margin. Signs are counted likewise. A percentage is null where the mean size is within the margin. Agreement between methods doesn't show that they're right.", "quantities": [{"quantity": "the threshold at 0 K of dissociative ionisation, in eV", "methods_and_checks": ["A threshold is the least energy that an electron has to bring for the parts at rest, with no barrier or resonance calculated, and a negative one means that the step gives out energy. Single points in PySCF, in a triple-zeta basis with diffuse functions (quadruple zeta for CCSD(T)), on ωB97X-D3(BJ) structures, with a shared spin–orbit shift and, unless the value is vertical, zero-point energy. A member may never have been made. Each ion has the lowest form that any start reached. Other isomers weren't searched for, and may lie lower. The check that follows covers only the members that are marked as within it. On 16 measured thresholds of dissociative ionisation (of halomethanes, three hydrides and three carbonyls), ωB97M-V is off by a mean of 0.25 eV (2.1%), which passes the limit of 3% that was set beforehand, as do its trends."], "members": [{"member": "e⁻ + MoCp(CO)2(NO) → MoCp(CO)(NO)⁺ + CO + 2 e⁻ (X = Cp)", "note": "ωB97M-V lies 0.38 eV outside the other functionals' range for this value, so the main value is unsure. In smaller compounds of transition metals where it did so, CCSD(T) usually lay towards the others. The double hybrid lies 0.76 eV outside the other functionals' range for this value. Either side may be wrong, as where one determinant describes a species badly. Its own record has more doubts.", "ωB97M-V": 8.95, "PBE0-D3(BJ)": 9.33, "r²SCAN-D4": 9.47, "B2GP-PLYP-D3(BJ)": 10.22}, {"member": "e⁻ + Mo(MeCp)(CO)2(NO) → Mo(MeCp)(CO)(NO)⁺ + CO + 2 e⁻ (X = MeCp, methylcyclopentadienyl)", "note": "ωB97M-V lies 0.33 eV outside the other functionals' range for this value, so the main value is unsure. In smaller compounds of transition metals where it did so, CCSD(T) usually lay towards the others. The double hybrid lies 0.75 eV outside the other functionals' range for this value. Either side may be wrong, as where one determinant describes a species badly. Its own record has more doubts.", "ωB97M-V": 8.94, "PBE0-D3(BJ)": 9.27, "r²SCAN-D4": 9.41, "B2GP-PLYP-D3(BJ)": 10.16}, {"member": "e⁻ + Mo(EtCp)(CO)2(NO) → Mo(EtCp)(CO)(NO)⁺ + CO + 2 e⁻ (X = EtCp, ethylcyclopentadienyl)", "note": "ωB97M-V lies 0.38 eV outside the other functionals' range for this value, so the main value is unsure. In smaller compounds of transition metals where it did so, CCSD(T) usually lay towards the others. The double hybrid lies 0.72 eV outside the other functionals' range for this value. Either side may be wrong, as where one determinant describes a species badly. Its own record has more doubts.", "ωB97M-V": 8.67, "PBE0-D3(BJ)": 9.05, "r²SCAN-D4": 9.18, "B2GP-PLYP-D3(BJ)": 9.91}], "agreement": {"margin": 0.05, "all methods": {"on_each_member's_sign": {"agree": 3, "disagree": 0}, "on_each_pair's_order": {"agree": 2, "disagree": 0, "too_close_to_tell": 1}}, "PBE0-D3(BJ) against ωB97M-V": {"on_each_member's_sign": {"agree": 3, "disagree": 0}, "on_each_pair's_order": {"agree": 2, "disagree": 0, "too_close_to_tell": 1}, "mean_difference": 0.363, "mean_absolute_difference_as_percent_of_the_mean_size": 4.1, "mean_absolute_difference_in_changes_between_members_as_percent_of_their_mean_size": 17.9}, "r²SCAN-D4 against ωB97M-V": {"on_each_member's_sign": {"agree": 3, "disagree": 0}, "on_each_pair's_order": {"agree": 2, "disagree": 0, "too_close_to_tell": 1}, "mean_difference": 0.5, "mean_absolute_difference_as_percent_of_the_mean_size": 5.6, "mean_absolute_difference_in_changes_between_members_as_percent_of_their_mean_size": 17.9}, "B2GP-PLYP-D3(BJ) against ωB97M-V": {"on_each_member's_sign": {"agree": 3, "disagree": 0}, "on_each_pair's_order": {"agree": 2, "disagree": 0, "too_close_to_tell": 1}, "mean_difference": 1.24, "mean_absolute_difference_as_percent_of_the_mean_size": 14.0, "mean_absolute_difference_in_changes_between_members_as_percent_of_their_mean_size": 17.9}}}, {"quantity": "the threshold at 0 K of dissociative attachment, with the electron on what remains, in eV", "methods_and_checks": ["A threshold is the least energy that an electron has to bring for the parts at rest, with no barrier or resonance calculated, and a negative one means that the step gives out energy. Single points in PySCF, in a triple-zeta basis with diffuse functions (quadruple zeta for CCSD(T)), on ωB97X-D3(BJ) structures, with a shared spin–orbit shift and, unless the value is vertical, zero-point energy. A member may never have been made. Each ion has the lowest form that any start reached. Other isomers weren't searched for, and may lie lower. Thresholds of attachment aren't checked against measurements."], "members": [{"member": "e⁻ + MoCp(CO)2(NO) → MoCp(CO)(NO)⁻ + CO (X = Cp)", "note": "In the reference determinant of B2GP-PLYP-D3(BJ), MoCp(CO)(NO)⁻ is a mixture of spins (⟨S²⟩ is 1.13, against 0.75 for a pure doublet), which makes B2GP-PLYP-D3(BJ) less sure.", "ωB97M-V": 0.51, "PBE0-D3(BJ)": 0.79, "r²SCAN-D4": 0.87, "B2GP-PLYP-D3(BJ)": 1.28}, {"member": "e⁻ + Mo(MeCp)(CO)2(NO) → Mo(MeCp)(CO)(NO)⁻ + CO (X = MeCp, methylcyclopentadienyl)", "note": "In the reference determinant of B2GP-PLYP-D3(BJ), Mo(MeCp)(CO)(NO)⁻ is a mixture of spins (⟨S²⟩ is 1.12, against 0.75 for a pure doublet), which makes B2GP-PLYP-D3(BJ) less sure. ", "ωB97M-V": 0.57, "PBE0-D3(BJ)": 0.84, "r²SCAN-D4": 0.93, "B2GP-PLYP-D3(BJ)": 1.33}, {"member": "e⁻ + Mo(EtCp)(CO)2(NO) → Mo(EtCp)(CO)(NO)⁻ + CO (X = EtCp, ethylcyclopentadienyl)", "note": "In the reference determinant of B2GP-PLYP-D3(BJ), Mo(EtCp)(CO)(NO)⁻ is a mixture of spins (⟨S²⟩ is 1.13, against 0.75 for a pure doublet), which makes B2GP-PLYP-D3(BJ) less sure. ", "ωB97M-V": 0.58, "PBE0-D3(BJ)": 0.84, "r²SCAN-D4": 0.92, "B2GP-PLYP-D3(BJ)": 1.33}], "agreement": {"margin": 0.05, "all methods": {"on_each_member's_sign": {"agree": 3, "disagree": 0}, "on_each_pair's_order": {"agree": 0, "disagree": 0, "too_close_to_tell": 3}}, "PBE0-D3(BJ) against ωB97M-V": {"on_each_member's_sign": {"agree": 3, "disagree": 0}, "on_each_pair's_order": {"agree": 0, "disagree": 0, "too_close_to_tell": 3}, "mean_difference": 0.27, "mean_absolute_difference_as_percent_of_the_mean_size": 48.8, "mean_absolute_difference_in_changes_between_members_as_percent_of_their_mean_size": null}, "r²SCAN-D4 against ωB97M-V": {"on_each_member's_sign": {"agree": 3, "disagree": 0}, "on_each_pair's_order": {"agree": 1, "disagree": 0, "too_close_to_tell": 2}, "mean_difference": 0.353, "mean_absolute_difference_as_percent_of_the_mean_size": 63.9, "mean_absolute_difference_in_changes_between_members_as_percent_of_their_mean_size": null}, "B2GP-PLYP-D3(BJ) against ωB97M-V": {"on_each_member's_sign": {"agree": 3, "disagree": 0}, "on_each_pair's_order": {"agree": 0, "disagree": 0, "too_close_to_tell": 3}, "mean_difference": 0.76, "mean_absolute_difference_as_percent_of_the_mean_size": 137.3, "mean_absolute_difference_in_changes_between_members_as_percent_of_their_mean_size": null}}}]}